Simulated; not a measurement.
{"formula": "Li2MnGeCl6", "space_group": "R3", "property": "Bader charges", "method": {"name": "r²SCAN+U (U = 1.7 eV on Mn), with Bader's analysis of the density", "program": "our DFT code", "known_error": "In our tests on over 100 crystals, our DFT code's and VASP's mean charges of an element differed by 0.01 e in the median, and by about 0.3 e at most, in perchlorates, where our DFT code's match a calculation with all the electrons."}, "notes": ["A Bader charge is not an oxidation state: in a salt it's usually smaller, and in an alloy it also counts how the atoms share the space.", "Our own script averages the atoms' charges, and gives any maximum of the density on a bond between two like atoms of a non-metal or metalloid to those atoms.", "The remaining notes are on the crystal's structure and ground state.", "In our tests on five chlorides and bromides, the gap in r²SCAN with a U was up to 1.5 eV too narrow.", "r²SCAN+U can choose the wrong magnetic order, or give one to a crystal that really has none."], "values": {"mean_charges_e": {"Li": 0.92, "Mn": 1.47, "Ge": 1.2, "Cl": -0.75}, "mean_basin_volumes_Å3": {"Li": 3.7, "Mn": 11.5, "Ge": 16.5, "Cl": 29.7}}, "structure": {"cell": {"a": 6.452, "c": 17.791}, "sites": [["Li", "3a", 0, 0, 0], ["Li", "3a", 0, 0, 0.4974], ["Mn", "3a", 0, 0, 0.6919], ["Ge", "3a", 0, 0, 0.1932], ["Cl", "9b", 0.0136, 0.6994, 0.5986], ["Cl", "9b", 0.012, 0.3452, 0.7618]], "relaxed_in": "r²SCAN+U (U = 1.7 eV on Mn)", "starting_structure": "a calculated one from the Alexandria database"}, "ground_state": {"method": "r²SCAN+U", "program": "our DFT code", "energy_above_hull_meV_per_atom": 48, "magnetic_order": "antiferromagnetic"}, "run_times": {"this_property": ["Our DFT code, r²SCAN+U single point with Bader charges (20 atoms, 108 k-points, spin-polarised): 2.4 min on 16 vCPUs (Intel Xeon)."]}}